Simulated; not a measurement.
{"formula": "Ba3(AsO4)2", "space_group": "R-3m", "property": "point defect", "of": {"defect": "Gd on Ba's site", "site": ["Ba", "3a", 0, 0, 0]}, "method": {"name": "HSE06 supercell at one k-point, with the atoms held where r²SCAN left them after a search in PBEsol, and corrected for its size, with the 4f electrons of Gd held in the core, as many as Gd³⁺ has", "program": "VASP 6.6.1, with our DFT code for the band gap and the permittivities, and pydefect 0.10.1 for the correction", "known_error": "This sort of defect wasn't checked systematically, but donors' levels deeper than 0.1 eV were 0.3 eV from measured ones on average, and anion vacancies' 0.5 eV; any level at which the 4f shell of Gd gains or loses an electron is missing, and so is any charge that needs one."}, "notes": ["This Gd has its usual valence at a charge of +1, so at −1 the last electrons may be trapped on the host's atoms beside it. Only the nearest neighbours are listed, so longer bonds may be left out.", "The remaining notes are on the crystal's structure and ground state.", "The gap in r²SCAN is typically 20 to 30% too narrow, by our tests."], "caution": "Some of these results are doubtful; see the notes after them.", "values": {"host_band_gap_eV": 6.28, "stable_charges": [1, -1], "transition_levels": [{"charges": "+1/-1", "above_valence_band_eV": 4.35, "below_conduction_band_eV": 1.93}]}, "structure": {"cell": {"a": 5.783, "c": 21.291}, "sites": [["Ba", "3a", 0, 0, 0], ["Ba", "6c", 0, 0, 0.2061], ["As", "6c", 0, 0, 0.4071], ["O", "6c", 0, 0, 0.3279], ["O", "18h", 0.1595, 0.8405, 0.5659]], "relaxed_in": "r²SCAN", "starting_structure": "a measured one from the Crystallography Open Database"}, "ground_state": {"method": "r²SCAN", "program": "our DFT code", "energy_above_hull_meV_per_atom": 0, "magnetic_order": "none"}, "notes_on_the_results": {"notes": ["Charges from +1 to −1 were calculated, in a supercell of 52 atoms whose images lie 9.7 Å apart. There, at one mean-value k-point, away from Γ, VASP relaxed 14 defect structures with PBEsol, and then, with r²SCAN, the best at each charge that the defect held. A relaxation stops, often at its first step in the second functional, once it is predicted to gain under 4 meV more in the first or 8 meV in the second, and that gain is counted. One that runs out of steps may have up to 50 meV left. The size correction (after Kumagai and Oba) uses a static permittivity of 10 to 23 by axis. Of two sites it is on the one that is lowest at a charge of +1, by 0.13 eV in PBEsol. Its other charges were started only there, and on another site its levels may differ.", "VASP then ran HSE06 on three of the defect's structures and on the perfect cell, with the atoms held. Those are the states that were stable in r²SCAN or might become so, and the hybrid hasn't tested any other charge. The valence-band top is the perfect cell's highest level, moved by r²SCAN's step from its k-point to the true top, and the gap of 6.3 eV is HSE06's by our DFT code.", "As the Fermi level rises through the gap, the defect's charge goes from +1 to −1. (+1/−1) lies 4.35 eV above the valence-band top and 1.93 eV below the conduction-band bottom. It takes more than one electron at once (negative U), and there the charge 0 lies 0.74 eV higher.", "Counting from the valence-band top, the study from r²SCAN's energies, in the same gap, has (+1/−1) at 4.28 eV.", "At a charge of +1, it has 8 O at 2.46 to 2.61 Å, where Ba had 12 O at 2.76 to 3.34 Å (of which 4 O are now 3.65 to 4.04 Å away), and lies 0.4 Å off the site. At a charge of −1, it has 8 O at 2.27 to 3.22 Å, where Ba had 12 O at 2.76 to 3.34 Å (of which 4 O are now 3.67 to 4.04 Å away), and lies 0.5 Å off the site, and one O atom has moved 1.7 Å off its site.", "At a charge of −1 at least one starting structure didn't settle, or rearranged the whole cell, and is left out. The 4f electrons of Gd are held in the core, so any band edge, level or trapping that they would bring is left out.", "HSE06 often makes so wide a gap too narrow, by a few tenths of an eV or, in the widest, by over 2 eV, so levels may lie further from one edge or both than is given, and one just inside the true gap may be missed."]}, "run_times": {"this_property": ["Our DFT code, r²SCAN single point (13 atoms, 4×4×4 k-mesh): 7 s on 4 vCPUs (AMD EPYC).", "Our DFT code, HSE06 single point with band energies (13 atoms, 25 k-points, bands at 1 k-point): 20 s on 16 vCPUs (AMD EPYC).", "Our DFT code, r²SCAN single point with band energies (13 atoms, 108 k-points, bands at 4 k-points): 11 s on 4 vCPUs (AMD EPYC).", "Our DFT code, r²SCAN DFPT Γ-point phonons, permittivity and Born charges with their ground state (13 atoms, 4×4×4 k-mesh, further k-points of its own for the field's response): 24 s on 16 vCPUs (AMD EPYC).", "pydefect, finite-size charge corrections, 14 runs: 2 to 3 s each on 4 vCPUs, summing to 32 s.", "Its runs, timed or not, include those on the perfect crystal, and the semilocal search for the defect's structures."]}}